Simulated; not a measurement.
{"material": "amorphous Ge₃₆As₂₆Se₃₈", "family": "selector and phase-change alloys", "design": {"base": "As", "second": "Ge", "second_percent": 36, "third": "Se", "third_percent": 38, "fourth": null, "fourth_percent": 0}, "nominal_atomic_percent": {"As": 26.0, "Ge": 36.0, "Se": 38.0}, "method": "One cell of this glass, which learned potentials quenched from the melt and DFT then relaxed. One cell's values scatter about the glass's. The melts were cooled under a load, which was chosen to bring six trial glasses near their measured densities. So fast a quench leaves more disorder than a real glass has, and the composition may really crystallise or unmix. VASP then calculated the cells in r²SCAN+rVV10 at one k-point, without spin. A cell counts as relaxed if no force is over 0.15 eV/Å. A learned potential proposes how the ions follow a strain or a field, and directions in which it slides are pinned. That can leave one cell's modulus a fifth too high. The moduli are Voigt's averages, an upper bound. Neighbours are counted within 0.4 Å of the sum of their covalent radii but not across four-membered rings, and their means are over the atoms. The mean bond length averages each kind of bond's median. The formation energy is from the elements' crystals and molecules, whose runs had their own cutoff and k-meshes, with no correction. The electrons' responses are plain r²SCAN's. The spectrum is of independent electrons on a finer mesh, with the empty bands raised by HSE06's shift. Tauc's line is fitted where α is 100,000 to 400,000 per cm. The index is at 1550 nm, from that spectrum alone. The index leaves out the defects' absorption, below the Tauc gap or under 0.25 eV in r²SCAN. A nearly gapless cell's index can be a fifth from the others'.", "check_against_measurements": {"summary": "Against measurements on chalcogenide films and glasses, this method's mean error, and its root-mean-square error in a change, were: density 3% low and 4% (32 cases, and 1 with no value); Young's modulus 14% low and 20% (32 cases); index 7% high and 11% (18 cases); dielectric constant κ 4% high and 24% (8 cases, and 2 with no value); Tauc gap 22% low and 29% (27 cases). Over amorphous materials of all sorts, they were 1% high and 2% for 50 bond lengths, and 1% high and 13% for 53 coordination numbers. Between like materials the Tauc gap did no better than predicting no change. There were too few cases to judge dielectric constant κ. No formation energy or thermal conductivity was compared.", "properties": {"density": {"bar": "met", "least_change_taken_as_resolved": "10%"}, "Young's modulus": {"bar": "missed, with an error in a change of 20%, against a bar of 13% and 44% for predicting no change", "least_change_taken_as_resolved": "22%"}, "refractive index": {"bar": "missed, with an error in a change of 11%, against a bar of 3.5% and 22% for predicting no change", "least_change_taken_as_resolved": "13%"}, "mean bond length": {"bar": "missed, with an error in a change of 2.7% among films, against a bar of 2% and 22% for predicting no change", "least_change_taken_as_resolved": "4%"}, "mean coordination number": {"bar": "missed, with an error in a change of 13% (15% among films), against a bar of 10% and 69% for predicting no change", "least_change_taken_as_resolved": "17%"}}, "failed": {"Tauc gap, between like materials": "an error in a change of 29%, against a bar of 9% and 24% for predicting no change"}}, "atoms_in_the_cell": {"As": 26, "Ge": 36, "Se": 38}, "density_g_per_cm3": 4.748, "youngs_modulus_gpa": 31.792, "mean_coordination": 3.0, "mean_bond_length_angstrom": 2.445, "formation_energy_ev_per_atom": -0.081, "bulk_modulus_gpa": 22.499, "shear_modulus_gpa": 12.571, "failures": [], "structure_from_the_learned_potential": {"cubic_cell_side_angstrom": 13.874, "positions_angstrom": {"As": [[9.472, 3.011, 2.359], [1.533, 9.022, 13.021], [11.028, 6.572, 0.75], [2.846, 11.988, 6.465], [3.689, 6.544, 8.177], [0.101, 9.716, 11.127], [7.904, 8.192, 3.009], [10.932, 12.885, 10.557], [13.002, 9.578, 1.653], [9.145, 10.194, 2.43], [13.482, 13.377, 4.114], [4.968, 9.348, 4.679], [0.242, 13.117, 9.555], [5.698, 5.345, 4.925], [6.645, 1.619, 11.277], [12.29, 11.565, 8.917], [8.788, 11.844, 9.973], [2.205, 5.086, 9.518], [0.659, 12.051, 11.748], [13.23, 7.061, 1.733], [13.248, 0.428, 6.437], [1.873, 8.129, 7.717], [4.179, 1.445, 11.12], [3.561, 8.589, 11.644], [11.265, 12.952, 7.131], [9.737, 3.02, 6.591]], "Ge": [[11.935, 9.783, 3.97], [11.459, 12.112, 4.807], [7.525, 11.095, 0.818], [1.841, 3.306, 5.931], [4.173, 13.252, 9.706], [11.11, 4.102, 0.919], [3.682, 3.107, 9.311], [8.619, 9.596, 11.046], [0.442, 6.836, 13.424], [8.034, 11.443, 4.234], [11.538, 1.727, 3.162], [2.224, 11.865, 8.841], [3.38, 5.341, 6.012], [4.548, 7.138, 3.644], [9.873, 6.765, 2.915], [5.104, 1.613, 2.961], [12.019, 2.422, 5.561], [4.729, 1.636, 6.104], [1.054, 11.474, 4.836], [1.109, 11.111, 0.997], [12.237, 12.218, 12.605], [7.273, 13.07, 11.527], [6.667, 8.931, 6.363], [1.762, 2.077, 3.683], [9.615, 6.943, 9.748], [7.12, 7.538, 0.831], [5.499, 11.796, 3.98], [3.236, 6.106, 11.506], [10.673, 4.392, 8.394], [12.613, 3.772, 11.51], [6.895, 1.662, 8.855], [2.149, 9.49, 9.766], [13.854, 1.441, 0.301], [3.507, 9.67, 6.66], [3.574, 2.396, 0.21], [5.553, 4.777, 0.126]], "Se": [[2.192, 1.855, 7.888], [5.776, 3.654, 8.169], [7.988, 5.525, 0.072], [12.514, 3.137, 9.259], [11.196, 6.688, 8.008], [5.321, 11.256, 1.584], [2.018, 0.461, 0.867], [8.662, 10.237, 6.233], [0.525, 2.305, 12.05], [9.006, 4.697, 10.067], [8.449, 12.987, 13.634], [13.274, 3.266, 1.858], [13.494, 4.301, 6.013], [10.565, 8.307, 11.444], [6.797, 1.627, 4.546], [5.239, 11.815, 11.324], [7.578, 8.119, 9.497], [2.311, 6.684, 4.272], [3.635, 3.516, 2.696], [9.579, 13.319, 3.981], [9.178, 1.368, 8.302], [13.053, 6.16, 11.475], [3.457, 0.288, 4.144], [5.472, 5.398, 11.643], [5.37, 9.888, 8.145], [11.211, 7.63, 4.655], [7.122, 6.561, 6.45], [12.064, 13.758, 0.565], [9.244, 4.745, 3.989], [11.439, 10.245, 13.815], [13.701, 9.589, 5.582], [2.365, 10.537, 3.004], [10.68, 3.123, 12.704], [4.74, 7.231, 1.166], [7.019, 9.381, 12.996], [5.74, 13.661, 7.798], [5.615, 1.087, 0.769], [2.225, 5.324, 13.559]]}}, "structure_relaxed_by_dft": {"cubic_cell_side_angstrom": 13.83, "positions_angstrom": {"As": [[9.408, 2.913, 2.384], [1.172, 8.969, 13.002], [11.083, 6.459, 0.898], [2.874, 11.935, 6.43], [3.788, 6.551, 8.245], [13.684, 9.752, 11.02], [7.919, 8.257, 2.944], [10.791, 13.221, 10.288], [12.573, 9.162, 1.72], [9.163, 10.237, 2.304], [13.549, 13.197, 3.976], [5.119, 9.38, 4.686], [0.214, 13.115, 9.436], [5.736, 5.372, 4.918], [6.636, 1.659, 11.161], [12.132, 11.661, 8.81], [8.791, 11.869, 9.971], [2.209, 5.123, 9.535], [0.479, 12.067, 11.665], [13.283, 6.772, 1.97], [13.355, 0.392, 6.264], [1.931, 8.062, 7.675], [4.181, 1.435, 11.086], [3.289, 8.674, 11.726], [11.308, 12.977, 6.882], [9.811, 2.977, 6.454]], "Ge": [[12.039, 9.553, 4.084], [11.482, 11.944, 4.616], [7.466, 11.114, 0.773], [1.921, 3.349, 5.96], [4.148, 13.2, 9.665], [11.029, 3.995, 0.933], [3.666, 3.129, 9.326], [9.185, 9.73, 11.351], [0.381, 6.673, 13.516], [8.073, 11.455, 4.156], [11.517, 1.679, 3.122], [2.2, 11.822, 8.792], [3.446, 5.379, 6.048], [4.605, 7.201, 3.677], [9.842, 6.734, 2.981], [5.055, 1.678, 2.975], [12.123, 2.432, 5.461], [4.634, 1.618, 6.103], [1.083, 11.306, 4.848], [0.671, 10.76, 1.155], [11.951, 12.423, 12.335], [7.227, 13.073, 11.483], [6.747, 8.939, 6.459], [1.745, 2.088, 3.729], [9.678, 6.849, 9.731], [7.146, 7.6, 0.772], [5.555, 11.833, 3.967], [3.198, 6.178, 11.525], [10.679, 4.238, 8.375], [12.585, 3.581, 11.48], [6.905, 1.698, 8.72], [1.994, 9.482, 9.736], [13.826, 1.338, 0.308], [3.581, 9.628, 6.636], [3.491, 2.331, 0.206], [5.503, 4.85, 0.142]], "Se": [[2.109, 1.902, 7.956], [5.704, 3.684, 8.103], [7.975, 5.536, 0.091], [12.413, 2.867, 9.258], [11.405, 6.485, 8.128], [5.274, 11.337, 1.574], [2.04, 0.362, 0.895], [8.662, 10.375, 6.23], [0.572, 2.143, 11.993], [8.883, 4.611, 9.885], [8.321, 13.097, 13.611], [13.246, 3.218, 1.798], [13.534, 4.375, 5.904], [10.67, 7.905, 11.602], [6.731, 1.693, 4.593], [5.205, 11.809, 11.332], [7.986, 8.403, 9.42], [2.361, 6.747, 4.333], [3.563, 3.562, 2.705], [9.667, 13.296, 3.803], [9.072, 1.121, 7.871], [13.061, 5.942, 11.499], [3.439, 0.271, 4.137], [5.495, 5.674, 11.665], [5.355, 9.77, 8.234], [10.972, 7.597, 4.88], [7.201, 6.559, 6.432], [11.944, 13.745, 0.52], [9.111, 4.707, 3.972], [10.944, 10.541, 13.237], [13.617, 9.595, 5.896], [2.288, 10.332, 3.015], [10.607, 3.02, 12.641], [4.758, 7.307, 1.199], [7.098, 9.401, 12.88], [5.698, 13.6, 7.764], [5.648, 1.186, 0.802], [2.285, 5.304, 13.571]]}}, "run_times": ["melt and quench on a learned NEP in LAMMPS, and an anneal on PET-MAD-S 1.6, 6 runs (100 atoms): 1,165 to 1,392 s each on 4 vCPUs (AMD EPYC).", "r²SCAN+rVV10 relaxation in VASP, 6 runs (100 atoms): 890 to 1,498 s each on 16 vCPUs (AMD EPYC).", "r²SCAN response to a field in VASP, 4 runs (100 atoms): 1,472 to 3,930 s each on 16 vCPUs (AMD EPYC).", "r²SCAN+rVV10 force constants in VASP, 4 runs (100 atoms): 526 to 707 s each on 16 vCPUs (AMD EPYC).", "r²SCAN+rVV10 elastic constants in VASP, 6 runs (100 atoms): 828 to 1,061 s each on 16 vCPUs (AMD EPYC).", "HSE06 levels in VASP, 4 runs (100 atoms): 177 to 245 s each on 16 vCPUs (AMD EPYC).", "r²SCAN optical spectrum in VASP, 4 runs (100 atoms): 575 to 694 s each on 16 vCPUs (AMD EPYC)."]}